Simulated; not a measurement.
{"formula": "TiPdSb", "space_group": "F-43m", "property": "plasma frequency and Fermi velocity", "method": {"name": "r²SCAN", "program": "The DFT code and BoltzTraP2 26.3.1", "known_error": "In our tests on 28 metals, its plasma frequencies missed the measured ones by 13% in the median and were mostly too high, most of all in the magnets Fe and FeSn, at 1.7 and 2.6 times the measured."}, "notes": ["BoltzTraP2 interpolated the bands from 169 irreducible k-points. The sums over the Fermi surface are at 300 K, without spin–orbit coupling, averaged over magnetic domains. The plasma frequency is Drude's, unscreened. All electrons are taken to have one mean free path λ, which isn't calculated. Correlations that make electrons heavier are left out.", "These are the figures of the magnetic order that is given, and can change much with that order.", "The remaining notes are on the crystal's structure and ground state.", "r²SCAN can give a metal moments that are too large, or that the real one lacks, and can choose the wrong order."], "caution": "The crystal's structure or ground state is in some doubt; see the notes after the results.", "values": {"plasma_frequency_eV": 1.26, "rms_fermi_velocity_1e5_m_per_s": 1.26, "resistivity_times_mean_free_path_1e-16_ohm_m2": 45.2}, "structure": {"cell": {"a": 6.226}, "sites": [["Ti", "4a", 0, 0, 0], ["Pd", "4c", 0.25, 0.25, 0.25], ["Sb", "4b", 0.5, 0.5, 0.5]], "relaxed_in": "r²SCAN", "starting_structure": "a calculated one from the Alexandria database"}, "ground_state": {"method": "r²SCAN", "program": "dft", "energy_above_hull_meV_per_atom": 82, "magnetic_order": "antiferromagnetic", "kind_of_order_is_decided_in_this_method": false}, "notes_on_the_results": {"notes": ["On their own k-mesh, these sums have 0.76 states per eV and atom at the Fermi level.", "The remaining notes are on the crystal's structure and ground state.", "Another structure of this formula, one built by analogy with a form of ZrPdSb, in space group Pnma, lies 8 meV per atom below the crystal.", "The magnetic order is undecided, since the lowest states are too close to rank with confidence.", "In its magnetic order, a distortion strains the crystal by up to 1.0% and shifts atoms by up to 0.01 Å, which is averaged out in the structure that is given."]}, "run_times": {"this_property": ["r²SCAN single point with band energies, 3 runs (6 atoms, 2,048 k-points, spin-polarised): from 22 s (bands at 88 k-points) to 77 s (bands at 320 k-points) on 16 vCPUs (Intel Xeon), summing to 2.5 min.", "BoltzTraP2, band interpolation and Boltzmann transport, 2 runs (6 atoms, 8 bands): 5 s (88 irreducible k-points) and 5 s (169 irreducible k-points) on 4 vCPUs (AMD EPYC).", "Together these used 41 vCPU-minutes."]}}